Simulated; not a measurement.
{"formula": "Cd4ZnO5", "space_group": "R3m", "property": "a calculation that gave no result", "of": {"calculation": "a switching path"}, "method": {"name": "a switching path, for the crystal as relaxed in r²SCAN", "program": "The DFT code for the ground state"}, "notes": ["The remaining notes are on the crystal's structure and ground state.", "The gap of an oxide of Zn, Cd, In or tetravalent Sn in r²SCAN is often half the real one."], "structure": {"cell": {"a": 3.489, "c": 43.648}, "sites": [["Cd", "3a", 0, 0, 0], ["Cd", "3a", 0, 0, 0.1951], ["Cd", "3a", 0, 0, 0.4025], ["Cd", "3a", 0, 0, 0.5975], ["Zn", "3a", 0, 0, 0.7985], ["O", "3a", 0, 0, 0.0499], ["O", "3a", 0, 0, 0.245], ["O", "3a", 0, 0, 0.4529], ["O", "3a", 0, 0, 0.6475], ["O", "3a", 0, 0, 0.8428]], "relaxed_in": "r²SCAN", "starting_structure": "a calculated one from the Alexandria database"}, "ground_state": {"method": "r²SCAN", "program": "dft", "energy_above_hull_meV_per_atom": 110, "magnetic_order": "none"}, "notes_on_the_results": {"notes": ["The polarisation would be the change from a reference, a non-polar structure halfway to the reversed crystal, and each one that DFT was given couldn't be relaxed, or changed too far as it relaxed. The search found only far references, which take a large shear, or a shift of over 1.2 Å for some atom or 0.56 Å as a root mean square. A real crystal may well not switch by so long a route. In r²SCAN the crystal's own gap is only 0.13 eV, under our limit of 0.15 eV, below which a Berry phase may not be converged."]}, "run_times": {"this_calculation": ["The learned potential PET-OMat, screening of polarisation-switching paths (10 atoms, 2 paths): 20 s on 4 vCPUs (AMD EPYC).", "r²SCAN relaxation, 5 runs (10 atoms): from 8 s (162 k-points, 3 steps) to 21 s (144 k-points, 15 steps) on 16 vCPUs (AMD EPYC), summing to 71 s.", "r²SCAN single point (10 atoms, 675 k-points): 16 s on 4 vCPUs (AMD EPYC).", "Together these used 21 vCPU-minutes."]}}